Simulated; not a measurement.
{"formula": "Ba2SmInSe5", "space_group": "Cmc2_1", "property": "the gap and the moments in HISS, a hybrid with two range separations", "method": {"name": "a middle-range hybrid, starting from the crystal as relaxed in r²SCAN+rVV10", "program": "dft", "run_in": "HISS", "in_general": "HISS has exact exchange only at middle range (Lucero et al., 2012). Spin–orbit coupling and zero-point motion are left out. Allowing for those, in our tests it usually beat HSE06 in main-group semiconductors above 1.5 eV (tetrahedral ones mostly within 0.3), copper and silver halides, and wide-gap ionic crystals, though there it stays too narrow. Narrower gaps were too wide, and transition-metal oxides' by up to 3 eV. The DFT code gives the levels and the moments, and our own scripts find the band edges among them.", "caveats": ["The 4f electrons of Sm are held in the core, so these bands lack their levels, some of which may really lie inside a gap.", "The authors of HISS fitted its three parameters partly to the band gaps of a small set of solids, and this crystal may have been among them.", "Our PAW files hold the 4f electrons of Sm in the core, as those of a trivalent ion, so its 4f moments and levels are left out unless a method treats that shell by name."]}, "notes": ["The DFT code calculated the crystal as relaxed in r²SCAN+rVV10, with no atom moved, in HISS, which has exact exchange only at middle range, on PBE: at most 36%, where two electrons are 0.8 Å apart, and none where they meet or are far apart.", "The 4f electrons of Sm are held in the core, so these bands lack their levels, some of which may really lie inside a gap."], "structure": {"cell": {"a": 4.302, "b": 18.905, "c": 13.325}, "sites": [["Ba", "4a", 0, 0.1164, 0], ["Ba", "4a", 0, 0.1312, 0.3675], ["Sm", "4a", 0, 0.211, 0.6646], ["In", "4a", 0, 0.4486, 0.2449], ["Se", "4a", 0, 0.0481, 0.6322], ["Se", "4a", 0, 0.2909, 0.021], ["Se", "4a", 0, 0.3143, 0.3158], ["Se", "4a", 0, 0.3588, 0.6813], ["Se", "4a", 0, 0.4948, 0.9166]], "relaxed_in": "r²SCAN+rVV10", "starting_structure": "a measured one from the Crystallography Open Database"}, "values": {"band_gap_by_HISS_in_eV": 2.33, "excess_of_the_least_direct_gap_over_the_band_gap_by_HISS_in_eV": 0}, "notes_on_the_results": {"notes": ["Band gap (HISS): 2.33 eV, direct, at Γ. r²SCAN+rVV10's own gap is 1.51 eV, and direct."]}, "run_times": {"this_calculation": ["HISS single point with band energies (18 atoms, 20 k-points, bands at 2 k-points): 2.4 min on 32 vCPUs (AMD EPYC)."]}}